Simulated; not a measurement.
{"formula": "KV2(P2O7)2", "space_group": "P-1", "property": "Bader charges", "method": {"name": "r²SCAN+U (U = 1 eV on V), with Bader's analysis of the density", "program": "our DFT code", "known_error": "In our tests on over 100 crystals, our DFT code's and VASP's mean charges of an element differed by 0.01 e in the median, and by about 0.3 e at most, in perchlorates, where our DFT code's match a calculation with all the electrons."}, "notes": ["Sites are numbered by element in the order of the structure's list, and are given only where an element's atoms differ by 0.05 e or more.", "A Bader charge is not an oxidation state: in a salt it's usually smaller, and in an alloy it also counts how the atoms share the space.", "Our own script averages the atoms' charges, and gives any maximum of the density on a bond between two like atoms of a non-metal or metalloid to those atoms.", "Electrons between the atoms, as in an electride, count as an atom's unless the density has a maximum there.", "The remaining notes are on the crystal's structure and ground state.", "r²SCAN+U can choose the wrong magnetic order, or give one to a crystal that really has none."], "caution": "The crystal's structure or ground state is in some doubt; see the notes after the results.", "values": {"mean_charges_e": {"K": 0.9, "V": 2.23, "P": 3.89, "O": -1.49}, "charges_of_unlike_sites_e": {"O1": -1.49, "O2": -1.48, "O3": -1.59, "O4": -1.49, "O5": -1.47, "O6": -1.5, "O7": -1.45}, "mean_basin_volumes_Å3": {"K": 19.9, "V": 7.2, "P": 2.8, "O": 15.6}}, "structure": {"cell": {"a": 6.208, "b": 6.287, "c": 7.846, "alpha": 96.35, "beta": 102.55, "gamma": 105.58}, "sites": [["K", "1a", 0, 0, 0], ["V", "2i", 0.3793, 0.689, 0.2296], ["P", "2i", 0.181, 0.4606, 0.8067], ["P", "2i", 0.4885, 0.2442, 0.3293], ["O", "2i", 0.07, 0.6723, 0.2668], ["O", "2i", 0.2263, 0.6251, 0.9779], ["O", "2i", 0.2524, 0.6113, 0.6644], ["O", "2i", 0.3246, 0.3642, 0.239], ["O", "2i", 0.3276, 0.3005, 0.8265], ["O", "2i", 0.4349, 0.0141, 0.2218], ["O", "2i", 0.4874, 0.2406, 0.5221]], "relaxed_in": "r²SCAN+U (U = 1 eV on V)", "starting_structure": "a guess, made by putting other elements into another crystal's structure, and relaxing or resizing it with learned potentials"}, "ground_state": {"method": "r²SCAN+U", "program": "our DFT code", "energy_above_hull_meV_per_atom": 0, "magnetic_order": "ferromagnetic", "kind_of_order_is_decided_in_this_method": false}, "notes_on_the_results": {"notes": ["The basins leave out 7% of the cell, where the density is under 0.001 electrons per bohr³.", "The remaining notes are on the crystal's structure and ground state.", "The crystal's relaxation began in space group P1 with 21 atoms in the primitive cell, and ended within 0.03 Å of the higher symmetry of space group P-1.", "The magnetic order is undecided, since the lowest states are too close to rank with confidence.", "The crystal comes out as a metal with its U, which suits insulators: a U favours moments, and an order of charges or orbitals that would open a gap can be missed."]}, "run_times": {"this_property": ["Our DFT code, r²SCAN+U single point with Bader charges (21 atoms, 384 k-points, spin-polarised): 3.9 min on 16 vCPUs (Intel Xeon)."]}}